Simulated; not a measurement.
{"material": "amorphous Hf₀.₉Zn₀.₁O₁.₃₈N₀.₃₅ on GaN", "family": "amorphous insulators on GaN and silicon carbide", "design": {"channel": "GaN", "host": "Hf", "guest": "Zn", "share": 0.1, "nitrogen": 0.2}, "what": "one periodic stack of amorphous Hf₀.₉Zn₀.₁O₁.₃₈N₀.₃₅ and GaN(0001), with two interfaces", "formula": "Ga120Hf36Zn4H18N136O61", "method": "Quenched from the melt with the learned potential PET-MAD, and partly relaxed in r²SCAN with the channel's inner planes held. The barriers use this stack's line-up, HSE06 edges for the channel, and dielectric-dependent PBE0 edges for the vibrating glass. The channel is two mirrored halves, whose backs are capped with hydrogen and face each other across a gap.", "check_against_measurements": {"summary": "Barriers for holes were compared with 18 photoemission values from three groups, mostly of simple oxides on GaN. A change of insulator within one group's values was 0.63 eV off, against 1.03 eV for predicting no change, but among the metal oxides alone it was hardly better than predicting no change. Barriers for electrons failed the same check (1.6 eV off, no better than no change), and oxynitrides, the interface's own dipole and the other properties are unchecked.", "properties": {"barrier for holes": {"bar": "missed, with an error in a change of 0.63 eV, where 0.5 was allowed and predicting no change gives 1.03", "least_change_taken_as_resolved": "0.65 eV"}}, "failed": {"barrier for electrons": "an error in a change of 1.63 eV, against a bar of 0.50 and 1.60 for predicting no change"}}, "known_limit": "Against 12 measured cases on GaN and SiC, ten of this method's conduction edges were within about 0.8 eV, as often high as low. MgO's was about 3 eV too low, and that of an oxide of Al and Ti 1.5 eV too high. So a change in the barrier for electrons between insulators was no better than predicting none.", "caveats": ["By our own rule, a cell is partly crystallised if its cations' strongest Bragg peak is over half a perfect crystal's. Glassy ones have 0.15 to 0.4 of it, and some lie between.", "The hybrid's gaps of these glasses can miss those of real films by about 2 eV either way. Silica's is 9.9 eV against a measured 8.9 (Afanas'ev and Stesmans, 2000), and MgO's barriers on GaN are 2.3 eV for holes and 0.1 for electrons, against a measured 1.2 and 2.8 (Supardan and colleagues, 2019)."], "against_photoemission": "This very pair wasn't compared. In the check's HfO₂ on GaN, the barrier for holes is 0.31 eV above the median of 2 series of measurements (whose values span 1.3 eV). Nitrogen moves the valence edge, and this design may miss by another amount.", "quench_ps": 14.1, "partly_crystallised": false, "strongest_bragg_peak_of_the_cations": 0.379, "barriers_ev": {"electrons": 1.263, "holes": 0.291}, "r2scan_gap_at_one_k_point_ev": 2.223, "largest_force_left_ev_angstrom": 0.093, "structure_from_learned_potential": {"lattice_angstrom": [[9.567, 5.524, 0.0], [-9.567, 5.524, 0.0], [0.0, 0.0, 44.412]], "sites_fractional": [["Ga", 0.99, 0.4914, 0.6293], ["Ga", 0.1608, 0.8292, 0.631], ["Ga", 0.9951, 0.9978, 0.633], ["Ga", 0.1599, 0.3285, 0.6325], ["Ga", 0.325, 0.6603, 0.6283], ["Ga", 0.3264, 0.1639, 0.6325], ["Ga", 0.4936, 0.4908, 0.6325], ["Ga", 0.6651, 0.8289, 0.629], ["Ga", 0.4967, 0.001, 0.63], ["Ga", 0.6609, 0.3294, 0.6319], ["Ga", 0.8287, 0.6624, 0.6313], ["Ga", 0.8279, 0.1633, 0.6318], ["N", 0.159, 0.663, 0.6162], ["N", 0.3273, 0.9969, 0.6178], ["N", 0.1612, 0.1621, 0.6174], ["N", 0.3295, 0.4949, 0.6176], ["N", 0.4965, 0.8312, 0.6176], ["N", 0.493, 0.3267, 0.6174], ["N", 0.6602, 0.6595, 0.6172], ["N", 0.8299, 0.9961, 0.6167], ["N", 0.662, 0.1644, 0.6162], ["N", 0.8253, 0.4963, 0.6168], ["N", 0.9953, 0.8306, 0.6176], ["N", 0.995, 0.3275, 0.6166], ["Ga", 0.1652, 0.6665, 0.5725], ["Ga", 0.3324, 0.0001, 0.5733], ["Ga", 0.166, 0.1659, 0.5736], ["Ga", 0.333, 0.4982, 0.5733], ["Ga", 0.5001, 0.8337, 0.5728], ["Ga", 0.4991, 0.3322, 0.5735], ["Ga", 0.6658, 0.6651, 0.5731], ["Ga", 0.8339, 0.0003, 0.5731], ["Ga", 0.6668, 0.167, 0.5729], ["Ga", 0.8319, 0.4994, 0.573], ["Ga", 0.9993, 0.8335, 0.5735], ["Ga", 0.9997, 0.3321, 0.5731], ["N", 0.0, 0.5, 0.5589], ["N", 0.1667, 0.8333, 0.5589], ["N", 0.0, 0.0, 0.5589], ["N", 0.1667, 0.3333, 0.5589], ["N", 0.3333, 0.6667, 0.5589], ["N", 0.3333, 0.1667, 0.5589], ["N", 0.5, 0.5, 0.5589], ["N", 0.6667, 0.8333, 0.5589], ["N", 0.5, 0.0, 0.5589], ["N", 0.6667, 0.3333, 0.5589], ["N", 0.8333, 0.6667, 0.5589], ["N", 0.8333, 0.1667, 0.5589], ["Ga", 0.0, 0.5, 0.5148], ["Ga", 0.1667, 0.8333, 0.5148], ["Ga", 0.0, 0.0, 0.5148], ["Ga", 0.1667, 0.3333, 0.5148], ["Ga", 0.3333, 0.6667, 0.5148], ["Ga", 0.3333, 0.1667, 0.5148], ["Ga", 0.5, 0.5, 0.5148], ["Ga", 0.6667, 0.8333, 0.5148], ["Ga", 0.5, 0.0, 0.5148], ["Ga", 0.6667, 0.3333, 0.5148], ["Ga", 0.8333, 0.6667, 0.5148], ["Ga", 0.8333, 0.1667, 0.5148], ["N", 0.1667, 0.6667, 0.5004], ["N", 0.3333, 1.0, 0.5004], ["N", 0.1667, 0.1667, 0.5004], ["N", 0.3333, 0.5, 0.5004], ["N", 0.5, 0.8333, 0.5004], ["N", 0.5, 0.3333, 0.5004], ["N", 0.6667, 0.6667, 0.5004], ["N", 0.8333, 1.0, 0.5004], ["N", 0.6667, 0.1667, 0.5004], ["N", 0.8333, 0.5, 0.5004], ["N", 0.0, 0.8333, 0.5004], ["N", 1.0, 0.3333, 0.5004], ["Ga", 0.1667, 0.6667, 0.4563], ["Ga", 0.3333, 1.0, 0.4563], ["Ga", 0.1667, 0.1667, 0.4563], ["Ga", 0.3333, 0.5, 0.4563], ["Ga", 0.5, 0.8333, 0.4563], ["Ga", 0.5, 0.3333, 0.4563], ["Ga", 0.6667, 0.6667, 0.4563], ["Ga", 0.8333, 1.0, 0.4563], ["Ga", 0.6667, 0.1667, 0.4563], ["Ga", 0.8333, 0.5, 0.4563], ["Ga", 0.0, 0.8333, 0.4563], ["Ga", 1.0, 0.3333, 0.4563], ["N", 0.0, 0.5, 0.4419], ["N", 0.1667, 0.8333, 0.4419], ["N", 0.0, 0.0, 0.4419], ["N", 0.1667, 0.3333, 0.4419], ["N", 0.3333, 0.6667, 0.4419], ["N", 0.3333, 0.1667, 0.4419], ["N", 0.5, 0.5, 0.4419], ["N", 0.6667, 0.8333, 0.4419], ["N", 0.5, 0.0, 0.4419], ["N", 0.6667, 0.3333, 0.4419], ["N", 0.8333, 0.6667, 0.4419], ["N", 0.8333, 0.1667, 0.4419], ["Ga", 0.0, 0.5, 0.3978], ["Ga", 0.1667, 0.8333, 0.3978], ["Ga", 0.0, 0.0, 0.3978], ["Ga", 0.1667, 0.3333, 0.3978], ["Ga", 0.3333, 0.6667, 0.3978], ["Ga", 0.3333, 0.1667, 0.3978], ["Ga", 0.5, 0.5, 0.3978], ["Ga", 0.6667, 0.8333, 0.3978], ["Ga", 0.5, 0.0, 0.3978], ["Ga", 0.6667, 0.3333, 0.3978], ["Ga", 0.8333, 0.6667, 0.3978], ["Ga", 0.8333, 0.1667, 0.3978], ["N", 0.1667, 0.6667, 0.3834], ["N", 0.3333, 1.0, 0.3834], ["N", 0.1667, 0.1667, 0.3834], ["N", 0.3333, 0.5, 0.3834], ["N", 0.5, 0.8333, 0.3834], ["N", 0.5, 0.3333, 0.3834], ["N", 0.6667, 0.6667, 0.3834], ["N", 0.8333, 1.0, 0.3834], ["N", 0.6667, 0.1667, 0.3834], ["N", 0.8333, 0.5, 0.3834], ["N", 0.0, 0.8333, 0.3834], ["N", 1.0, 0.3333, 0.3834], ["H", 0.3333, 1.0, 0.3605], ["H", 0.1667, 0.1667, 0.3605], ["H", 0.3333, 0.5, 0.3605], ["H", 0.5, 0.8333, 0.3605], ["H", 0.6667, 0.6667, 0.3605], ["H", 0.6667, 0.1667, 0.3605], ["H", 0.8333, 0.5, 0.3605], ["H", 0.0, 0.8333, 0.3605], ["H", 1.0, 0.3333, 0.3605], ["Ga", 0.0019, 0.5024, 0.0013], ["Ga", 0.1727, 0.8353, 0.0003], ["Ga", 0.0031, 0.9974, 0.0007], ["Ga", 0.1678, 0.3346, 0.0007], ["Ga", 0.334, 0.6678, 0.9979], ["Ga", 0.3377, 0.1683, 0.9997], ["Ga", 0.5012, 0.5021, 0.0004], ["Ga", 0.6673, 0.8303, 0.0005], ["Ga", 0.5057, 0.0006, 0.998], ["Ga", 0.6712, 0.335, 0.001], ["Ga", 0.8365, 0.6663, 0.0006], ["Ga", 0.8379, 0.1725, 0.004], ["N", 0.1716, 0.6702, 0.0148], ["N", 0.3392, 0.0023, 0.0137], ["N", 0.1696, 0.167, 0.0137], ["N", 0.3345, 0.5018, 0.0139], ["N", 0.5013, 0.8333, 0.0139], ["N", 0.5024, 0.3355, 0.0141], ["N", 0.6685, 0.6657, 0.0148], ["N", 0.8355, 0.9994, 0.0138], ["N", 0.6667, 0.1661, 0.0151], ["N", 0.8344, 0.5003, 0.0153], ["N", 0.0053, 0.834, 0.0145], ["N", 0.0065, 0.3388, 0.0162], ["Ga", 0.168, 0.6675, 0.0584], ["Ga", 0.3345, 0.0002, 0.058], ["Ga", 0.1674, 0.1669, 0.0583], ["Ga", 0.3336, 0.501, 0.0582], ["Ga", 0.4996, 0.8332, 0.0579], ["Ga", 0.5003, 0.3337, 0.0584], ["Ga", 0.6668, 0.6663, 0.0586], ["Ga", 0.8333, 0.9991, 0.0586], ["Ga", 0.6655, 0.1661, 0.0589], ["Ga", 0.8335, 0.5, 0.0589], ["Ga", 0.001, 0.8332, 0.0586], ["Ga", 0.0017, 0.335, 0.0595], ["N", 0.0, 0.5, 0.0729], ["N", 0.1667, 0.8333, 0.0729], ["N", 0.0, 0.0, 0.0729], ["N", 0.1667, 0.3333, 0.0729], ["N", 0.3333, 0.6667, 0.0729], ["N", 0.3333, 0.1667, 0.0729], ["N", 0.5, 0.5, 0.0729], ["N", 0.6667, 0.8333, 0.0729], ["N", 0.5, 0.0, 0.0729], ["N", 0.6667, 0.3333, 0.0729], ["N", 0.8333, 0.6667, 0.0729], ["N", 0.8333, 0.1667, 0.0729], ["Ga", 0.0, 0.5, 0.117], ["Ga", 0.1667, 0.8333, 0.117], ["Ga", 0.0, 0.0, 0.117], ["Ga", 0.1667, 0.3333, 0.117], ["Ga", 0.3333, 0.6667, 0.117], ["Ga", 0.3333, 0.1667, 0.117], ["Ga", 0.5, 0.5, 0.117], ["Ga", 0.6667, 0.8333, 0.117], ["Ga", 0.5, 0.0, 0.117], ["Ga", 0.6667, 0.3333, 0.117], ["Ga", 0.8333, 0.6667, 0.117], ["Ga", 0.8333, 0.1667, 0.117], ["N", 0.1667, 0.6667, 0.1314], ["N", 0.3333, 1.0, 0.1314], ["N", 0.1667, 0.1667, 0.1314], ["N", 0.3333, 0.5, 0.1314], ["N", 0.5, 0.8333, 0.1314], ["N", 0.5, 0.3333, 0.1314], ["N", 0.6667, 0.6667, 0.1314], ["N", 0.8333, 1.0, 0.1314], ["N", 0.6667, 0.1667, 0.1314], ["N", 0.8333, 0.5, 0.1314], ["N", 0.0, 0.8333, 0.1314], ["N", 1.0, 0.3333, 0.1314], ["Ga", 0.1667, 0.6667, 0.1754], ["Ga", 0.3333, 1.0, 0.1754], ["Ga", 0.1667, 0.1667, 0.1754], ["Ga", 0.3333, 0.5, 0.1754], ["Ga", 0.5, 0.8333, 0.1754], ["Ga", 0.5, 0.3333, 0.1754], ["Ga", 0.6667, 0.6667, 0.1754], ["Ga", 0.8333, 1.0, 0.1754], ["Ga", 0.6667, 0.1667, 0.1754], ["Ga", 0.8333, 0.5, 0.1754], ["Ga", 0.0, 0.8333, 0.1754], ["Ga", 1.0, 0.3333, 0.1754], ["N", 0.0, 0.5, 0.1899], ["N", 0.1667, 0.8333, 0.1899], ["N", 0.0, 0.0, 0.1899], ["N", 0.1667, 0.3333, 0.1899], ["N", 0.3333, 0.6667, 0.1899], ["N", 0.3333, 0.1667, 0.1899], ["N", 0.5, 0.5, 0.1899], ["N", 0.6667, 0.8333, 0.1899], ["N", 0.5, 0.0, 0.1899], ["N", 0.6667, 0.3333, 0.1899], ["N", 0.8333, 0.6667, 0.1899], ["N", 0.8333, 0.1667, 0.1899], ["Ga", 0.0, 0.5, 0.2339], ["Ga", 0.1667, 0.8333, 0.2339], ["Ga", 0.0, 0.0, 0.2339], ["Ga", 0.1667, 0.3333, 0.2339], ["Ga", 0.3333, 0.6667, 0.2339], ["Ga", 0.3333, 0.1667, 0.2339], ["Ga", 0.5, 0.5, 0.2339], ["Ga", 0.6667, 0.8333, 0.2339], ["Ga", 0.5, 0.0, 0.2339], ["Ga", 0.6667, 0.3333, 0.2339], ["Ga", 0.8333, 0.6667, 0.2339], ["Ga", 0.8333, 0.1667, 0.2339], ["N", 0.1667, 0.6667, 0.2483], ["N", 0.3333, 1.0, 0.2483], ["N", 0.1667, 0.1667, 0.2483], ["N", 0.3333, 0.5, 0.2483], ["N", 0.5, 0.8333, 0.2483], ["N", 0.5, 0.3333, 0.2483], ["N", 0.6667, 0.6667, 0.2483], ["N", 0.8333, 1.0, 0.2483], ["N", 0.6667, 0.1667, 0.2483], ["N", 0.8333, 0.5, 0.2483], ["N", 0.0, 0.8333, 0.2483], ["N", 1.0, 0.3333, 0.2483], ["H", 0.3333, 1.0, 0.2713], ["H", 0.1667, 0.1667, 0.2713], ["H", 0.3333, 0.5, 0.2713], ["H", 0.5, 0.8333, 0.2713], ["H", 0.6667, 0.6667, 0.2713], ["H", 0.6667, 0.1667, 0.2713], ["H", 0.8333, 0.5, 0.2713], ["H", 0.0, 0.8333, 0.2713], ["H", 1.0, 0.3333, 0.2713], ["O", 0.5112, 0.4786, 0.674], ["O", 0.4796, 0.9918, 0.6733], ["N", 0.6309, 0.58, 0.8465], ["Hf", 0.2185, 0.1789, 0.8653], ["N", 0.4953, 0.1631, 0.7261], ["Hf", 0.36, 0.0083, 0.8148], ["O", 0.1854, 0.849, 0.9568], ["N", 0.3272, 0.6624, 0.9544], ["Hf", 0.1408, 0.6494, 0.9322], ["O", 0.1475, 0.342, 0.7758], ["O", 0.5308, 0.1836, 0.9118], ["O", 0.3175, 0.8284, 0.9048], ["Hf", 0.8074, 0.9767, 0.8808], ["O", 0.1592, 0.3234, 0.9578], ["Hf", 0.1419, 0.1773, 0.7021], ["O", 0.2072, 0.241, 0.8186], ["Hf", 0.7117, 0.1908, 0.9336], ["O", 0.8617, 0.3108, 0.9056], ["Hf", 0.7979, 0.6329, 0.8756], ["O", 0.8963, 0.9325, 0.8451], ["Hf", 0.8015, 0.6229, 0.7628], ["N", 0.1874, 0.0003, 0.8364], ["O", 0.2126, 0.3688, 0.8628], ["O", 0.4777, 0.6505, 0.7191], ["O", 0.3102, 0.6712, 0.67], ["N", 0.5173, 0.9982, 0.9542], ["O", 0.831, 0.153, 0.8558], ["Hf", 0.7047, 0.0994, 0.8206], ["O", 0.33, 0.8246, 0.7212], ["O", 0.6412, 0.797, 0.9588], ["O", 0.2328, 0.0287, 0.8963], ["O", 0.1522, 0.8201, 0.6745], ["O", 0.1607, 0.3147, 0.6731], ["Hf", 0.9084, 0.4809, 0.8133], ["Hf", 0.8264, 0.927, 0.7642], ["Hf", 0.5968, 0.3711, 0.8326], ["O", 0.3917, 0.6137, 0.838], ["O", 0.1595, 0.9959, 0.7221], ["O", 0.4881, 0.4915, 0.9577], ["Hf", 0.9835, 0.1471, 0.9388], ["O", 0.4213, 0.5112, 0.7887], ["Hf", 0.4875, 0.8175, 0.6927], ["O", 0.4034, 0.1916, 0.7867], ["O", 0.6684, 0.5099, 0.9086], ["O", 0.3252, 0.6729, 0.772], ["Hf", 0.6145, 0.2513, 0.7674], ["Hf", 0.8173, 0.0031, 0.6981], ["N", 0.3171, 0.8452, 0.8434], ["Hf", 0.581, 0.6853, 0.8117], ["Zn", 0.0011, 0.8282, 0.9399], ["Hf", 0.6714, 0.1827, 0.6993], ["O", 0.0068, 0.9976, 0.9577], ["N", 0.6277, 0.9615, 0.723], ["Hf", 0.2202, 0.1877, 0.7757], ["Hf", 0.4742, 0.8757, 0.759], ["N", 0.8196, 0.7975, 0.7279], ["N", 0.2989, 0.3071, 0.7337], ["Hf", 0.0084, 0.3259, 0.8776], ["Hf", 0.5214, 0.3466, 0.9323], ["O", 0.9854, 0.6803, 0.7882], ["Hf", 0.1331, 0.6266, 0.6933], ["Hf", 0.9866, 0.8312, 0.7001], ["O", 0.36, 0.1696, 0.9574], ["Hf", 0.3563, 0.0156, 0.9314], ["Zn", 0.4656, 0.4996, 0.8743], ["Hf", 0.3321, 0.0121, 0.703], ["N", 0.7863, 0.7544, 0.7921], ["O", 0.2815, 0.8805, 0.7776], ["O", 0.7944, 0.7937, 0.8981], ["O", 0.0231, 0.6816, 0.7263], ["O", 0.4423, 0.644, 0.9007], ["O", 0.7811, 0.284, 0.7374], ["N", 0.9583, 0.1271, 0.7312], ["O", 0.0094, 0.5343, 0.9612], ["O", 0.039, 0.9989, 0.7797], ["Hf", 0.984, 0.8672, 0.8173], ["O", 0.6692, 0.3254, 0.959], ["O", 0.649, 0.3102, 0.6728], ["O", 0.6515, 0.8096, 0.6726], ["O", 0.3639, 0.3548, 0.9081], ["O", 0.9795, 0.7231, 0.848], ["O", 0.7831, 0.0385, 0.9239], ["O", 0.3108, 0.1507, 0.6751], ["O", 0.8252, 0.6771, 0.6736], ["O", 0.5918, 0.9165, 0.891], ["O", 0.0269, 0.7182, 0.9052], ["O", 0.7842, 0.4486, 0.8519], ["Zn", 0.4665, 0.3246, 0.7084], ["O", 0.6099, 0.8234, 0.7757], ["Hf", 0.2296, 0.4358, 0.8198], ["Hf", 0.1469, 0.6813, 0.7616], ["N", 0.9844, 0.9919, 0.676], ["O", 0.0272, 0.4844, 0.7769], ["O", 0.4201, 0.2959, 0.8558], ["O", 0.1684, 0.5316, 0.7276], ["N", 0.7972, 0.1385, 0.6729], ["Hf", 0.9334, 0.2704, 0.7634], ["Hf", 0.5137, 0.8287, 0.9335], ["Hf", 0.6502, 0.6342, 0.6998], ["O", 0.8634, 0.2129, 0.9637], ["O", 0.6493, 0.5018, 0.7302], ["O", 0.6078, 0.8704, 0.8349], ["O", 0.8422, 0.6845, 0.9599], ["N", 0.6932, 0.4484, 0.7898], ["N", 0.7949, 0.2835, 0.7973], ["Hf", 0.4355, 0.7812, 0.8646], ["O", 0.9855, 0.4901, 0.6702], ["N", 0.0256, 0.1505, 0.8933], ["Zn", 0.6943, 0.6765, 0.937], ["O", 0.5507, 0.048, 0.7842], ["Hf", 0.1718, 0.8515, 0.8709], ["Hf", 0.3244, 0.503, 0.7471], ["Hf", 0.3082, 0.484, 0.9314], ["O", 0.1467, 0.4916, 0.9081], ["O", 0.5557, 0.158, 0.8337], ["O", 0.8406, 0.0884, 0.7888], ["O", 0.0515, 0.4413, 0.8362]]}, "structure_after_r2scan": {"lattice_angstrom": [[9.567, 5.524, 0.0], [-9.567, 5.524, 0.0], [0.0, 0.0, 44.412]], "sites_fractional": [["Ga", 0.9926, 0.4944, 0.6299], ["Ga", 0.1633, 0.8323, 0.6312], ["Ga", 0.9979, 0.0018, 0.6335], ["Ga", 0.1628, 0.332, 0.6326], ["Ga", 0.3277, 0.6639, 0.629], ["Ga", 0.3288, 0.1672, 0.6328], ["Ga", 0.4966, 0.4947, 0.6329], ["Ga", 0.6672, 0.832, 0.6294], ["Ga", 0.4988, 0.004, 0.6306], ["Ga", 0.6629, 0.3327, 0.6321], ["Ga", 0.8312, 0.666, 0.6317], ["Ga", 0.8297, 0.1669, 0.6322], ["N", 0.1616, 0.6657, 0.6164], ["N", 0.3297, 0.9999, 0.6179], ["N", 0.1639, 0.1658, 0.6175], ["N", 0.3321, 0.4986, 0.6178], ["N", 0.4987, 0.8345, 0.6177], ["N", 0.4952, 0.3301, 0.6175], ["N", 0.6631, 0.6632, 0.6173], ["N", 0.8319, 0.9994, 0.617], ["N", 0.6636, 0.1673, 0.6165], ["N", 0.828, 0.4995, 0.6171], ["N", 0.9978, 0.8339, 0.6178], ["N", 0.9976, 0.3309, 0.6168], ["Ga", 0.1655, 0.6668, 0.5728], ["Ga", 0.3328, 0.0005, 0.5735], ["Ga", 0.1662, 0.1664, 0.5738], ["Ga", 0.3332, 0.4988, 0.5736], ["Ga", 0.5003, 0.8341, 0.5731], ["Ga", 0.4993, 0.3326, 0.5737], ["Ga", 0.6661, 0.6655, 0.5734], ["Ga", 0.8342, 0.0007, 0.5734], ["Ga", 0.6669, 0.1673, 0.5732], ["Ga", 0.8322, 0.4999, 0.5733], ["Ga", 0.9996, 0.8339, 0.5737], ["Ga", 1.0, 0.3325, 0.5733], ["N", 0.0, 0.5, 0.5589], ["N", 0.1667, 0.8333, 0.5589], ["N", 0.0, 0.0, 0.5589], ["N", 0.1667, 0.3333, 0.5589], ["N", 0.3333, 0.6667, 0.5589], ["N", 0.3333, 0.1667, 0.5589], ["N", 0.5, 0.5, 0.5589], ["N", 0.6667, 0.8333, 0.5589], ["N", 0.5, 0.0, 0.5589], ["N", 0.6667, 0.3333, 0.5589], ["N", 0.8333, 0.6667, 0.5589], ["N", 0.8333, 0.1667, 0.5589], ["Ga", 0.0, 0.5, 0.5148], ["Ga", 0.1667, 0.8333, 0.5148], ["Ga", 0.0, 0.0, 0.5148], ["Ga", 0.1667, 0.3333, 0.5148], ["Ga", 0.3333, 0.6667, 0.5148], ["Ga", 0.3333, 0.1667, 0.5148], ["Ga", 0.5, 0.5, 0.5148], ["Ga", 0.6667, 0.8333, 0.5148], ["Ga", 0.5, 0.0, 0.5148], ["Ga", 0.6667, 0.3333, 0.5148], ["Ga", 0.8333, 0.6667, 0.5148], ["Ga", 0.8333, 0.1667, 0.5148], ["N", 0.1667, 0.6667, 0.5004], ["N", 0.3333, 1.0, 0.5004], ["N", 0.1667, 0.1667, 0.5004], ["N", 0.3333, 0.5, 0.5004], ["N", 0.5, 0.8333, 0.5004], ["N", 0.5, 0.3333, 0.5004], ["N", 0.6667, 0.6667, 0.5004], ["N", 0.8333, 1.0, 0.5004], ["N", 0.6667, 0.1667, 0.5004], ["N", 0.8333, 0.5, 0.5004], ["N", 0.0, 0.8333, 0.5004], ["N", 1.0, 0.3333, 0.5004], ["Ga", 0.1667, 0.6667, 0.4563], ["Ga", 0.3333, 1.0, 0.4563], ["Ga", 0.1667, 0.1667, 0.4563], ["Ga", 0.3333, 0.5, 0.4563], ["Ga", 0.5, 0.8333, 0.4563], ["Ga", 0.5, 0.3333, 0.4563], ["Ga", 0.6667, 0.6667, 0.4563], ["Ga", 0.8333, 1.0, 0.4563], ["Ga", 0.6667, 0.1667, 0.4563], ["Ga", 0.8333, 0.5, 0.4563], ["Ga", 0.0, 0.8333, 0.4563], ["Ga", 1.0, 0.3333, 0.4563], ["N", 0.0, 0.5, 0.4419], ["N", 0.1667, 0.8333, 0.4419], ["N", 0.0, 0.0, 0.4419], ["N", 0.1667, 0.3333, 0.4419], ["N", 0.3333, 0.6667, 0.4419], ["N", 0.3333, 0.1667, 0.4419], ["N", 0.5, 0.5, 0.4419], ["N", 0.6667, 0.8333, 0.4419], ["N", 0.5, 0.0, 0.4419], ["N", 0.6667, 0.3333, 0.4419], ["N", 0.8333, 0.6667, 0.4419], ["N", 0.8333, 0.1667, 0.4419], ["Ga", 0.0, 0.5, 0.3978], ["Ga", 0.1667, 0.8333, 0.3978], ["Ga", 0.0, 0.0, 0.3978], ["Ga", 0.1667, 0.3333, 0.3978], ["Ga", 0.3333, 0.6667, 0.3978], ["Ga", 0.3333, 0.1667, 0.3978], ["Ga", 0.5, 0.5, 0.3978], ["Ga", 0.6667, 0.8333, 0.3978], ["Ga", 0.5, 0.0, 0.3978], ["Ga", 0.6667, 0.3333, 0.3978], ["Ga", 0.8333, 0.6667, 0.3978], ["Ga", 0.8333, 0.1667, 0.3978], ["N", 0.1667, 0.6667, 0.3834], ["N", 0.3333, 1.0, 0.3834], ["N", 0.1667, 0.1667, 0.3834], ["N", 0.3333, 0.5, 0.3834], ["N", 0.5, 0.8333, 0.3834], ["N", 0.5, 0.3333, 0.3834], ["N", 0.6667, 0.6667, 0.3834], ["N", 0.8333, 1.0, 0.3834], ["N", 0.6667, 0.1667, 0.3834], ["N", 0.8333, 0.5, 0.3834], ["N", 0.0, 0.8333, 0.3834], ["N", 1.0, 0.3333, 0.3834], ["H", 0.3333, 1.0, 0.3605], ["H", 0.1667, 0.1667, 0.3605], ["H", 0.3333, 0.5, 0.3605], ["H", 0.5, 0.8333, 0.3605], ["H", 0.6667, 0.6667, 0.3605], ["H", 0.6667, 0.1667, 0.3605], ["H", 0.8333, 0.5, 0.3605], ["H", 0.0, 0.8333, 0.3605], ["H", 1.0, 0.3333, 0.3605], ["Ga", 0.002, 0.5025, 0.0009], ["Ga", 0.1723, 0.8353, 0.9998], ["Ga", 0.0035, 0.9979, 0.0005], ["Ga", 0.1683, 0.335, 0.0005], ["Ga", 0.3333, 0.6669, 0.9977], ["Ga", 0.3388, 0.1689, 0.9994], ["Ga", 0.5017, 0.5015, 1.0], ["Ga", 0.6671, 0.8298, 0.0011], ["Ga", 0.5057, 0.0003, 0.9981], ["Ga", 0.6717, 0.3349, 0.0002], ["Ga", 0.8369, 0.6665, 0.0006], ["Ga", 0.8378, 0.1723, 0.0036], ["N", 0.1714, 0.6703, 0.0147], ["N", 0.339, 0.0023, 0.0137], ["N", 0.1704, 0.1676, 0.0137], ["N", 0.3352, 0.5014, 0.0138], ["N", 0.5008, 0.8326, 0.0141], ["N", 0.5036, 0.3355, 0.014], ["N", 0.6685, 0.6649, 0.015], ["N", 0.836, 0.9997, 0.014], ["N", 0.6673, 0.1667, 0.015], ["N", 0.8347, 0.5, 0.0152], ["N", 0.0057, 0.8346, 0.0145], ["N", 0.0067, 0.3389, 0.016], ["Ga", 0.168, 0.6676, 0.0582], ["Ga", 0.3344, 0.0002, 0.0578], ["Ga", 0.1676, 0.1671, 0.0581], ["Ga", 0.3337, 0.501, 0.058], ["Ga", 0.4992, 0.8332, 0.0579], ["Ga", 0.5006, 0.3338, 0.0581], ["Ga", 0.6667, 0.666, 0.0586], ["Ga", 0.8335, 0.9993, 0.0585], ["Ga", 0.6654, 0.1662, 0.0586], ["Ga", 0.8334, 0.4999, 0.0586], ["Ga", 0.0011, 0.8333, 0.0585], ["Ga", 0.0017, 0.3352, 0.0592], ["N", 0.0, 0.5, 0.0729], ["N", 0.1667, 0.8333, 0.0729], ["N", 0.0, 0.0, 0.0729], ["N", 0.1667, 0.3333, 0.0729], ["N", 0.3333, 0.6667, 0.0729], ["N", 0.3333, 0.1667, 0.0729], ["N", 0.5, 0.5, 0.0729], ["N", 0.6667, 0.8333, 0.0729], ["N", 0.5, 0.0, 0.0729], ["N", 0.6667, 0.3333, 0.0729], ["N", 0.8333, 0.6667, 0.0729], ["N", 0.8333, 0.1667, 0.0729], ["Ga", 0.0, 0.5, 0.117], ["Ga", 0.1667, 0.8333, 0.117], ["Ga", 0.0, 0.0, 0.117], ["Ga", 0.1667, 0.3333, 0.117], ["Ga", 0.3333, 0.6667, 0.117], ["Ga", 0.3333, 0.1667, 0.117], ["Ga", 0.5, 0.5, 0.117], ["Ga", 0.6667, 0.8333, 0.117], ["Ga", 0.5, 0.0, 0.117], ["Ga", 0.6667, 0.3333, 0.117], ["Ga", 0.8333, 0.6667, 0.117], ["Ga", 0.8333, 0.1667, 0.117], ["N", 0.1667, 0.6667, 0.1314], ["N", 0.3333, 1.0, 0.1314], ["N", 0.1667, 0.1667, 0.1314], ["N", 0.3333, 0.5, 0.1314], ["N", 0.5, 0.8333, 0.1314], ["N", 0.5, 0.3333, 0.1314], ["N", 0.6667, 0.6667, 0.1314], ["N", 0.8333, 1.0, 0.1314], ["N", 0.6667, 0.1667, 0.1314], ["N", 0.8333, 0.5, 0.1314], ["N", 0.0, 0.8333, 0.1314], ["N", 1.0, 0.3333, 0.1314], ["Ga", 0.1667, 0.6667, 0.1754], ["Ga", 0.3333, 1.0, 0.1754], ["Ga", 0.1667, 0.1667, 0.1754], ["Ga", 0.3333, 0.5, 0.1754], ["Ga", 0.5, 0.8333, 0.1754], ["Ga", 0.5, 0.3333, 0.1754], ["Ga", 0.6667, 0.6667, 0.1754], ["Ga", 0.8333, 1.0, 0.1754], ["Ga", 0.6667, 0.1667, 0.1754], ["Ga", 0.8333, 0.5, 0.1754], ["Ga", 0.0, 0.8333, 0.1754], ["Ga", 1.0, 0.3333, 0.1754], ["N", 0.0, 0.5, 0.1899], ["N", 0.1667, 0.8333, 0.1899], ["N", 0.0, 0.0, 0.1899], ["N", 0.1667, 0.3333, 0.1899], ["N", 0.3333, 0.6667, 0.1899], ["N", 0.3333, 0.1667, 0.1899], ["N", 0.5, 0.5, 0.1899], ["N", 0.6667, 0.8333, 0.1899], ["N", 0.5, 0.0, 0.1899], ["N", 0.6667, 0.3333, 0.1899], ["N", 0.8333, 0.6667, 0.1899], ["N", 0.8333, 0.1667, 0.1899], ["Ga", 0.0, 0.5, 0.2339], ["Ga", 0.1667, 0.8333, 0.2339], ["Ga", 0.0, 0.0, 0.2339], ["Ga", 0.1667, 0.3333, 0.2339], ["Ga", 0.3333, 0.6667, 0.2339], ["Ga", 0.3333, 0.1667, 0.2339], ["Ga", 0.5, 0.5, 0.2339], ["Ga", 0.6667, 0.8333, 0.2339], ["Ga", 0.5, 0.0, 0.2339], ["Ga", 0.6667, 0.3333, 0.2339], ["Ga", 0.8333, 0.6667, 0.2339], ["Ga", 0.8333, 0.1667, 0.2339], ["N", 0.1667, 0.6667, 0.2483], ["N", 0.3333, 1.0, 0.2483], ["N", 0.1667, 0.1667, 0.2483], ["N", 0.3333, 0.5, 0.2483], ["N", 0.5, 0.8333, 0.2483], ["N", 0.5, 0.3333, 0.2483], ["N", 0.6667, 0.6667, 0.2483], ["N", 0.8333, 1.0, 0.2483], ["N", 0.6667, 0.1667, 0.2483], ["N", 0.8333, 0.5, 0.2483], ["N", 0.0, 0.8333, 0.2483], ["N", 1.0, 0.3333, 0.2483], ["H", 0.3333, 1.0, 0.2713], ["H", 0.1667, 0.1667, 0.2713], ["H", 0.3333, 0.5, 0.2713], ["H", 0.5, 0.8333, 0.2713], ["H", 0.6667, 0.6667, 0.2713], ["H", 0.6667, 0.1667, 0.2713], ["H", 0.8333, 0.5, 0.2713], ["H", 0.0, 0.8333, 0.2713], ["H", 1.0, 0.3333, 0.2713], ["O", 0.5183, 0.4918, 0.6741], ["O", 0.4868, 0.0004, 0.6738], ["N", 0.6429, 0.5948, 0.8456], ["Hf", 0.2327, 0.1933, 0.8673], ["N", 0.5041, 0.172, 0.7275], ["Hf", 0.3743, 0.0284, 0.8152], ["O", 0.1861, 0.8509, 0.9568], ["N", 0.3248, 0.6602, 0.9544], ["Hf", 0.1392, 0.6528, 0.9316], ["O", 0.1582, 0.3582, 0.7772], ["O", 0.5333, 0.1838, 0.9118], ["O", 0.3177, 0.8284, 0.9049], ["Hf", 0.8051, 0.9722, 0.8806], ["O", 0.1601, 0.3262, 0.9579], ["Hf", 0.1529, 0.189, 0.7026], ["O", 0.2179, 0.2546, 0.8202], ["Hf", 0.7126, 0.1872, 0.9325], ["O", 0.8648, 0.3074, 0.9052], ["Hf", 0.8175, 0.6659, 0.8734], ["O", 0.8906, 0.8776, 0.8516], ["Hf", 0.815, 0.6397, 0.7621], ["N", 0.1959, 0.0098, 0.8371], ["O", 0.2218, 0.3816, 0.8644], ["O", 0.4876, 0.6632, 0.7201], ["O", 0.3174, 0.6811, 0.6705], ["N", 0.5184, 0.9976, 0.9546], ["O", 0.8436, 0.153, 0.8553], ["Hf", 0.719, 0.117, 0.8202], ["O", 0.3364, 0.8347, 0.7218], ["O", 0.6391, 0.7961, 0.96], ["O", 0.24, 0.0351, 0.8967], ["O", 0.1577, 0.8266, 0.6744], ["O", 0.1681, 0.3236, 0.6733], ["Hf", 0.9243, 0.5067, 0.8146], ["Hf", 0.8358, 0.9416, 0.7645], ["Hf", 0.6111, 0.3896, 0.8333], ["O", 0.4006, 0.6298, 0.8376], ["O", 0.1669, 0.0042, 0.7223], ["O", 0.4907, 0.4908, 0.9575], ["Hf", 0.9871, 0.149, 0.9381], ["O", 0.4323, 0.5252, 0.7891], ["Hf", 0.4946, 0.826, 0.6936], ["O", 0.4161, 0.2114, 0.7877], ["O", 0.6637, 0.5194, 0.9059], ["O", 0.337, 0.689, 0.7722], ["Hf", 0.6307, 0.2691, 0.7687], ["Hf", 0.8275, 0.017, 0.6984], ["N", 0.3399, 0.869, 0.844], ["Hf", 0.5913, 0.698, 0.8122], ["Zn", 0.9939, 0.8305, 0.9384], ["Hf", 0.6808, 0.1967, 0.6998], ["O", 0.0099, 0.0012, 0.9579], ["N", 0.6373, 0.972, 0.7237], ["Hf", 0.2295, 0.2027, 0.7773], ["Hf", 0.486, 0.8922, 0.7598], ["N", 0.8281, 0.8073, 0.7281], ["N", 0.3064, 0.3188, 0.735], ["Hf", 0.0129, 0.3278, 0.8768], ["Hf", 0.5285, 0.351, 0.9308], ["O", 0.002, 0.7067, 0.7876], ["Hf", 0.1396, 0.6357, 0.6938], ["Hf", 0.9945, 0.8412, 0.7001], ["O", 0.3655, 0.1721, 0.9577], ["Hf", 0.3575, 0.0178, 0.9317], ["Zn", 0.4908, 0.5122, 0.8768], ["Hf", 0.3412, 0.0235, 0.7034], ["N", 0.7982, 0.7693, 0.7918], ["O", 0.2962, 0.8981, 0.7785], ["O", 0.7968, 0.8004, 0.9031], ["O", 0.0299, 0.6916, 0.7265], ["O", 0.4476, 0.6462, 0.9011], ["O", 0.7911, 0.2974, 0.7382], ["N", 0.9695, 0.1406, 0.7319], ["O", 0.0114, 0.5374, 0.9611], ["O", 0.0484, 0.0138, 0.7814], ["Hf", 0.9981, 0.8688, 0.8162], ["O", 0.6719, 0.3268, 0.9584], ["O", 0.6566, 0.3197, 0.6729], ["O", 0.6575, 0.8201, 0.6729], ["O", 0.359, 0.3466, 0.909], ["O", 0.0013, 0.7175, 0.8453], ["O", 0.7895, 0.0386, 0.9235], ["O", 0.3147, 0.1552, 0.6751], ["O", 0.8316, 0.6865, 0.6737], ["O", 0.5946, 0.9254, 0.8931], ["O", 0.0284, 0.729, 0.9042], ["O", 0.795, 0.4653, 0.853], ["Zn", 0.4776, 0.3365, 0.7139], ["O", 0.6222, 0.8458, 0.7785], ["Hf", 0.2396, 0.449, 0.8214], ["Hf", 0.161, 0.7001, 0.7615], ["N", 0.9916, 0.002, 0.6764], ["O", 0.0383, 0.5056, 0.7778], ["O", 0.4342, 0.3121, 0.8571], ["O", 0.1768, 0.5438, 0.7285], ["N", 0.8044, 0.1503, 0.6734], ["Hf", 0.9465, 0.2898, 0.7645], ["Hf", 0.513, 0.8264, 0.9344], ["Hf", 0.6567, 0.6435, 0.6998], ["O", 0.8621, 0.2108, 0.9634], ["O", 0.6555, 0.5123, 0.7309], ["O", 0.6329, 0.8792, 0.8395], ["O", 0.8419, 0.6848, 0.9602], ["N", 0.7153, 0.4676, 0.7906], ["N", 0.8123, 0.3015, 0.7988], ["Hf", 0.4463, 0.7925, 0.8651], ["O", 0.9932, 0.4984, 0.6708], ["N", 0.0328, 0.1535, 0.8929], ["Zn", 0.6893, 0.6715, 0.9377], ["O", 0.565, 0.065, 0.7849], ["Hf", 0.1839, 0.8614, 0.8702], ["Hf", 0.3333, 0.5169, 0.7481], ["Hf", 0.3045, 0.4825, 0.9299], ["O", 0.1457, 0.4949, 0.9081], ["O", 0.5716, 0.1778, 0.8334], ["O", 0.8541, 0.1043, 0.789], ["O", 0.0605, 0.4516, 0.8368]]}, "definitions": "The barrier for holes is the channel's valence edge less the insulator's, and that for electrons is the insulator's conduction edge less the channel's. By our own rule, the glass's valence edge passes over one filled level for every 20 anions, which in oxides usually puts it 0.2 to 0.7 eV under the highest, and with nitrogen can put it further. Its conduction edge passes over up to as many empty levels that are spread over fewer than ten atoms.", "run_times": ["r²SCAN and HSE06 on the channel's crystal (4 atoms): 11 s on 16 vCPUs (Intel Xeon).", "melt, quench and vibrations of the glass with PET-MAD, 6 runs (109 atoms): 1,835 to 1,954 s each on 4 vCPUs (AMD EPYC).", "r²SCAN relaxation of the glass in the DFT code, 6 runs (109 atoms): 480 to 856 s each on 16 vCPUs (Intel Xeon).", "levels of the glass in the DFT code, once with HSE06 and twice with dielectric-dependent PBE0, 6 runs (109 atoms): 718 to 1,868 s each on 16 vCPUs (Intel Xeon).", "melt and quench of the insulator on the channel with PET-MAD, 10 runs (285 atoms): 658 to 2,030 s each on 16 vCPUs (AMD EPYC, Intel Xeon).", "r²SCAN relaxation of the stack in the DFT code, 10 runs (375 atoms): 601 to 1,968 s each on 16 vCPUs (Intel Xeon)."]}